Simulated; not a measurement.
{"reaction": "Cd(OtBu)2 → Cd(OH)(OtBu) + Me2C=CH2", "what": "Loss of an alkene from OtBu in bis(tert-butoxo)cadmium, in the gas", "ligands": {"OtBu": "tert-butoxo", "OH": "hydroxo"}, "about": "Each species is calculated as one uncharged molecule in vacuum, in its lowest form found, whatever its form in a real solid, liquid or vapour. Molecules are chosen to fill series, and some have never been made.", "series": ["Loss of an alkene from OtBu in M(OtBu)2, in the gas", "Loss of an alkene from X in CdX2, in the gas"], "method": {"program": "The DFT code, in Gaussian basis sets, with all electrons and scalar relativity (X2C).", "structures": "Shapes, conformers and spins were searched with the learned potential OrbMol-v2. The lowest few of each spin were then relaxed in PBE0-D3(BJ), which also gave the harmonic vibrations. That used x2c-TZVPPall on C and H, and the energies' basis on other atoms.", "energies": "Single points on those structures, each with a search for lower electronic states, in x2c-TZVPPall (quadruple zeta from K on) with added diffuse functions, and with no counterpoise correction. Open shells are unrestricted, and so is a singlet where that lowers it. Each species has the spin that is lowest in ωB97M-V, which is the main method. ωB97M(2) is a double hybrid.", "CCSD(T)": "On restricted Hartree–Fock orbitals, in x2c-TZVPPall, plus MP2's change on going to x2c-QZVPPall with added diffuse functions. Hf to Hg instead have cc-pwCVTZ-PP and cc-pwCVQZ-PP, with core potentials. The valence is correlated, with any shells just under it, and the rest is frozen. It isn't extrapolated to a complete basis.", "thermal_terms": "An ideal gas at 1 bar, of rigid rotors with PBE0-D3(BJ)'s unscaled harmonic vibrations. The entropy of modes under about 100 cm⁻¹ is damped by Grimme's formula. Only one conformer counts, so entropies and free energies of floppy molecules are rough. All the methods share these terms, and the spin–orbit shift.", "charges_and_bond_orders": "Intrinsic charges and spin populations come from the DFT code's own form of intrinsic atomic orbitals, and bond orders are Wiberg–Mayer indices in similar orbitals.", "spin_orbit_coupling": "Its shift is that of self-consistent two-component PBE0, in a triple-zeta basis with spin–orbit core potentials on heavy atoms. A light degenerate radical has its first-order lowering instead, and a free F, Cl or Br atom has its hydride's shift plus that lowering (an atom's from the DFT code's built-in PBE atom)."}, "check_against_measurements": "This kind of step is unchecked, as the check had no such case. On 16 measured enthalpies of reductive elimination (of H2, CH4, SiH4 or a halogen, mostly from groups 13 and 14), ωB97M-V is off by a mean of 11 kJ/mol (3.7%), and passes the marks that were set beforehand.", "check_of_the_search": "Of 139 random reactions that were searched again, with 2.5 times the effort and other random starts, 0 of 263 species and 2 of 32 saddles came out over 4 kJ/mol lower. The largest fall in a barrier was 41 kJ/mol (13%). The reaction enthalpies moved by a mean of 0.1 kJ/mol (0.04%). That leaves out 1 whose repeat hadn't ended.", "products_less_reactants": {"enthalpy_at_298_K_kJ_per_mol": {"ωB97M-V": 61.7, "PBE0-D3(BJ)": 66.9, "r²SCAN-D4": 66.8, "ωB97M(2)": 65.3, "CCSD(T)": 63.7}, "agreement": "The 5 values agree on its sign. They span 5 kJ/mol, or 8% of ωB97M-V's.", "its_parts_kJ_per_mol": {"ωB97M-V electronic energy": 70.2, "spin–orbit shift": 0.0, "PBE0-D3(BJ) zero-point energy": -11.0, "heating to 298 K": 2.5}, "PBE0-D3(BJ)_entropy_at_298_K_J_per_mol_K": 193, "ωB97M-V_Gibbs_energy_at_1_bar_kJ_per_mol": {"298 K": 4, "500 K": -37, "700 K": -78}, "D3(BJ)_dispersion's_part_of_PBE0's_value_kJ_per_mol": 13.9}, "barrier": {"path": "One step, in the reactant's spin, in which a hydrogen moves from the alkyl group's second carbon to the ligand's donor atom, whose bond to that group breaks. No other mechanism was searched, and one may be faster.", "search": "It's the lowest found in 40 tries with the learned potential OrbMol-v2, refined in PBE0-D3(BJ). Only the potential's own saddle, which lies close by, was followed downhill to both sides.", "check_against_measurements": "This kind of step is unchecked, as the check had no such case. A check on 9 measured activation energies (of β-hydride elimination from alkyls of B, Al and Ga, and of the decay of SiH4, Si2H6 and GeH4) missed its marks, as only 5 gave a saddle in PBE0. With ωB97M-V added for such saddles, 9 of the same cases give one, and ωB97M-V is off by a mean of 10 kJ/mol (6.3%), and most on Si2H6, whose saddle lies under its products. Its changes between like molecules are 83% off, and too few are clear for a verdict.", "from_the_separate_reactants_to_the_saddle_without_tunnelling": {"enthalpy_at_298_K_kJ_per_mol": {"ωB97M-V": 248.5, "PBE0-D3(BJ)": 236.5, "r²SCAN-D4": 225.1, "ωB97M(2)": 249.1, "CCSD(T)": 250.2}, "agreement": "The 5 values agree on its sign. They span 25 kJ/mol, or 10% of ωB97M-V's.", "its_parts_kJ_per_mol": {"ωB97M-V electronic energy": 267.7, "spin–orbit shift": 0.0, "PBE0-D3(BJ) zero-point energy": -20.3, "heating to 298 K": 1.1}, "PBE0-D3(BJ)_entropy_at_298_K_J_per_mol_K": 18, "ωB97M-V_Gibbs_energy_at_1_bar_kJ_per_mol": {"298 K": 243, "500 K": 239, "700 K": 235}, "D3(BJ)_dispersion's_part_of_PBE0's_value_kJ_per_mol": 1.5}, "saddle_in_PBE0-D3(BJ)": {"imaginary_wavenumber_cm⁻¹": 1498, "breaking": [{"bond": "C–H", "length_Å": 1.51, "order": 0.36}, {"bond": "O–C", "length_Å": 1.734, "order": 0.56}], "forming": [{"bond": "O–H", "length_Å": 1.143, "order": 0.47}], "moving_hydrogen's_intrinsic_charge_e": 0.33, "centre's_intrinsic_charge_e": 1.29, "atoms_Å": "Cd 0.000 0.000 0.000; C 0.251 3.206 -1.014; C 0.980 2.764 0.251; C 1.054 3.923 1.239; C 2.388 2.293 -0.100; O 0.261 1.741 0.900; H 0.752 4.044 -1.503; H 0.206 2.382 -1.737; H -0.771 3.504 -0.771; H 0.047 4.246 1.507; H 1.595 4.773 0.816; H 1.563 3.602 2.149; H 2.897 1.934 0.796; H 2.987 3.091 -0.545; H 2.349 1.472 -0.826; C 0.593 -1.884 -3.218; C -0.459 -2.548 -2.374; C -0.175 -3.852 -1.840; C -1.874 -2.233 -2.769; O -0.295 -1.793 -0.822; H 1.587 -2.061 -2.807; H 0.561 -2.310 -4.224; H 0.431 -0.808 -3.308; H -1.002 -4.545 -1.737; H 0.787 -4.294 -2.075; H -0.081 -2.905 -0.668; H -2.576 -2.657 -2.053; H -2.050 -1.159 -2.843; H -2.074 -2.676 -3.749"}}, "rates": {"method": "Transition-state theory for this one path, with no tunnelling or recrossing. It's capped where the step or its reverse would outrun the collisions of hard spheres 5 Å across. It's the forward rate alone, in the high-pressure limit, so a small molecule at a reactor's pressure can be far slower, and a surface far faster. The rates aren't checked against measurements, and an error of 10 kJ/mol changes one 8-fold at 300 °C. The methods share their entropies, whose error can be tenfold too, and isn't in the spread.", "200 °C": {"log10_of_the_rate_per_s": {"ωB97M-V": -13.5, "PBE0-D3(BJ)": -12.2, "r²SCAN-D4": -10.9, "ωB97M(2)": -13.6, "CCSD(T)": -13.7}, "spread_across_methods_in_powers_of_ten": 2.8, "in_ωB97M-V": {"set_by": "the saddle", "ΔH_kJ_per_mol": 249, "log10_of_the_prefactor_of_exp(−ΔH/RT)_per_s": 14.0}}, "300 °C": {"log10_of_the_rate_per_s": {"ωB97M-V": -8.6, "PBE0-D3(BJ)": -7.5, "r²SCAN-D4": -6.5, "ωB97M(2)": -8.7, "CCSD(T)": -8.8}, "spread_across_methods_in_powers_of_ten": 2.3, "in_ωB97M-V": {"set_by": "the saddle", "ΔH_kJ_per_mol": 250, "log10_of_the_prefactor_of_exp(−ΔH/RT)_per_s": 14.1}}, "400 °C": {"log10_of_the_rate_per_s": {"ωB97M-V": -5.2, "PBE0-D3(BJ)": -4.2, "r²SCAN-D4": -3.4, "ωB97M(2)": -5.2, "CCSD(T)": -5.3}, "spread_across_methods_in_powers_of_ten": 1.9, "in_ωB97M-V": {"set_by": "the saddle", "ΔH_kJ_per_mol": 250, "log10_of_the_prefactor_of_exp(−ΔH/RT)_per_s": 14.2}}}, "species": [{"species": "Cd(OtBu)2", "name": "bis(tert-butoxo)cadmium", "formula": "C8H18CdO2", "spin": "singlet", "starts_relaxed": {"by the learned potential": 32, "by DFT, until clearly higher": 3}, "in_PBE0-D3(BJ)": {"bonds_to_the_centre": [{"ligand": "OtBu", "count": 2, "distances_Å": {"Cd–O": 1.966}, "bond_order": 0.48, "relaxed_force_constant_N_per_m": 278, "ligand's_intrinsic_charge_e": -0.68}], "angles_degrees": {"O–Cd–O": [173]}, "centre's_charge_e": {"intrinsic": 1.36, "Bader": 1.16}, "dipole_moment_D": 1.5, "highest_filled_level_eV": -7.11, "orbital_gap_eV": 6.03, "zero_point_energy_kJ_per_mol": 655.2, "entropy_at_298_K_J_per_mol_K": 518, "strongest_harmonic_infrared_bands_[cm⁻¹,km/mol]": [[990, 192], [1217, 214], [3018, 135], [3096, 188], [3134, 111]], "atoms_Å": "Cd 0.000 0.000 0.000; C 0.778 3.240 -0.256; C 1.568 2.376 0.721; C 1.987 3.207 1.929; C 2.802 1.805 0.030; O 0.760 1.337 1.225; H 1.363 4.091 -0.612; H 0.482 2.655 -1.134; H -0.127 3.617 0.225; H 1.104 3.599 2.434; H 2.622 4.045 1.633; H 2.537 2.584 2.635; H 3.344 1.150 0.714; H 3.479 2.591 -0.311; H 2.512 1.220 -0.851; C 0.797 -1.788 -2.696; C -0.226 -2.368 -1.724; C 0.476 -3.242 -0.691; C -1.256 -3.192 -2.488; O -0.946 -1.335 -1.091; H 1.554 -1.208 -2.154; H 1.322 -2.568 -3.251; H 0.303 -1.125 -3.408; H 0.990 -4.088 -1.153; H 1.228 -2.661 -0.144; H -0.249 -3.626 0.029; H -1.999 -3.590 -1.796; H -1.770 -2.562 -3.215; H -0.787 -4.025 -3.016"}}, {"species": "Cd(OH)(OtBu)", "name": "(tert-butoxo)(hydroxo)cadmium", "formula": "C4H10CdO2", "spin": "singlet", "starts_relaxed": {"by the learned potential": 32, "by DFT, until clearly higher": 2}, "in_PBE0-D3(BJ)": {"bonds_to_the_centre": [{"ligand": "OH", "count": 1, "distances_Å": {"Cd–O": 1.961}, "bond_order": 0.52, "relaxed_force_constant_N_per_m": 296, "ligand's_intrinsic_charge_e": -0.69}, {"ligand": "OtBu", "count": 1, "distances_Å": {"Cd–O": 1.963}, "bond_order": 0.49, "relaxed_force_constant_N_per_m": 282, "ligand's_intrinsic_charge_e": -0.68}], "angles_degrees": {"O–Cd–O": [174]}, "centre's_charge_e": {"intrinsic": 1.36, "Bader": 1.16}, "dipole_moment_D": 1.72, "highest_filled_level_eV": -7.27, "orbital_gap_eV": 5.93, "zero_point_energy_kJ_per_mol": 360.9, "entropy_at_298_K_J_per_mol_K": 422, "strongest_harmonic_infrared_bands_[cm⁻¹,km/mol]": [[642, 80], [989, 85], [1223, 121], [3018, 62], [3097, 81]], "atoms_Å": "Cd 0.000 0.000 0.000; O -0.044 -0.085 1.959; H -0.369 0.725 2.353; C 2.278 -0.529 -2.379; C 1.055 0.313 -2.725; C 0.666 0.090 -4.183; C 1.355 1.789 -2.489; O -0.058 -0.093 -1.960; H 3.137 -0.277 -3.005; H 2.051 -1.589 -2.510; H 2.574 -0.366 -1.336; H 0.432 -0.963 -4.347; H 1.474 0.379 -4.858; H -0.220 0.678 -4.425; H 2.172 2.145 -3.120; H 1.649 1.959 -1.446; H 0.467 2.390 -2.697"}}, {"species": "Me2C=CH2", "name": "isobutene", "formula": "C4H8", "smiles": "C=C(C)C", "spin": "singlet"}], "run_times": ["search over shapes, conformers and spins, with the learned potential OrbMol-v2, 3 runs (12 to 29 atoms): 18 to 145 s each on 4 vCPUs (AMD EPYC, Intel Xeon).", "PBE0-D3(BJ) relaxations and vibrations, in the DFT code (29 atoms): 378 s on 16 vCPUs (AMD EPYC).", "single points in four functionals, with PBE0's charges and bond orders, in the DFT code, 2 runs (29 atoms): 141 to 180 s each on 16 vCPUs (AMD EPYC).", "PBE0-D3(BJ) relaxations and vibrations, in the DFT code (17 atoms): 291 s on 8 vCPUs (AMD EPYC).", "single points in four functionals, with PBE0's charges and bond orders, in the DFT code (17 atoms): 103 s on 8 vCPUs (AMD EPYC).", "PBE0-D3(BJ) relaxations and vibrations, in the DFT code (12 atoms): 16 s on 4 vCPUs (AMD EPYC).", "single points in four functionals, with PBE0's charges and bond orders, in the DFT code (12 atoms): 53 s on 4 vCPUs (AMD EPYC).", "PBE0 single points without and with spin–orbit coupling, in the DFT code, 2 runs (29 atoms): 44 to 49 s each on 8 vCPUs (AMD EPYC).", "CCSD(T) in a triple-zeta basis, and MP2 in a quadruple-zeta one, in the DFT code, 2 runs (29 atoms): 37 to 62 s each on one H200.", "PBE0 single points without and with spin–orbit coupling, in the DFT code, 2 runs (12 to 17 atoms): 4 to 19 s each on 4 vCPUs (AMD EPYC).", "CCSD(T) in a triple-zeta basis, and MP2 in a quadruple-zeta one, in the DFT code (17 atoms): 341 s on 16 vCPUs (AMD EPYC).", "CCSD(T) in a triple-zeta basis, and MP2 in a quadruple-zeta one, in the DFT code (12 atoms): 16 s on 8 vCPUs (AMD EPYC).", "search for the saddle point, with the learned potential OrbMol-v2 (29 atoms): 649 s on 4 vCPUs (AMD EPYC).", "PBE0-D3(BJ) saddle search and vibrations, in the DFT code (29 atoms): 185 s on 16 vCPUs (AMD EPYC)."]}